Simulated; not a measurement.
{"material": "P6₃/mcm Zr₅Al₃C(0001) on P6₃/mmc Be(0001)", "family": "joints between two conductors", "design": {"substrate": "Be", "film": "Zr5Al3C", "fit": 1}, "method": "One abrupt interface between two stoichiometric slabs in vacuum, at 0 K, with the film strained to the substrate. Indices are on the axes of each space group's standard setting. Each crystal was relaxed beforehand in r²SCAN+rVV10 in VASP. The learned potential PET-MAD ranked its faces and endings, and with D3 chose the arrangement, and but for magnetic metals and some other magnets set the film's thinning and inner displacements and each slab's far face, which DFT holds as they are. r²SCAN+rVV10 in our DFT code (PAW, 480 eV, dipole correction) relaxed up to 6 Å on each side of the interface, and the same atoms of each slab alone, for up to three pairs of endings. The values are those of the pair with the highest work of separation less the cost of its two cuts, which is the potential's less what the bare slabs gain in DFT.", "check_against_measurements": {"summary": "The works were compared with published values for 30 pairs. The 6 pairs of solid elements, whose values rest on estimated surface energies, were 0.27 J/m² off (root mean square), but the 24 of a metal on a carbide, nitride or boride, mostly measured as liquid drops and then raised by 28% (the median by which the solid metals' calculated surface energies exceed their liquids' measured surface tensions), were 1.3 J/m² too high on average, and their differences hardly beat predicting none (1.15 against 1.26 J/m²). The work functions of 41 faces, nearly all of elements, were 0.31 eV off, and 0.11 eV too low on average. Works between other compounds, and the distance, are unchecked. About a fifth of the library was added after this comparison: most of its magnets, ordered alloys and semimetals, every crystal of over 24 atoms, and those with Pr, Nd or a noble gas.", "properties": {"work of separation": {"bar": "missed, with an error in a change of 1.18 J/m², against a bar of 0.45 and 1.44 for predicting no change", "least_change_taken_as_resolved": "1.45 J/m²"}, "contact potential": {"bar": "missed, with an error in a change of 0.41 eV, against a bar of 0.30 and 0.82 for predicting no change", "least_change_taken_as_resolved": "0.45 eV"}}}, "warnings": ["Nothing tests how far the two crystals would react in time, or whether this interface could be grown. Other faces, endings or oxygen contents can give very different values."], "substrate": {"formula": "Be", "space_group": "P6_3/mmc", "lattice_lengths_A": [2.261, 2.261, 3.574], "face": "(0001)", "cells_in_the_ending": 1, "outer_planes_before_relaxing": "Be, Be at 1.8 Å", "bare_work_function_eV": 5.43}, "film": {"formula": "Zr5Al3C", "space_group": "P6_3/mcm", "lattice_lengths_A": [8.297, 8.297, 5.617], "face": "(0001)", "cells_in_the_ending": 1, "outer_planes_before_relaxing": "Zr₃Al₃, Zr₂C at 1.4 Å, Zr₃Al₃ at 2.8 Å", "on_the_relaxed_bare_face": "each element's outermost atom lies at a depth of 0.0 Å for Al, 0.2 Å for Zr and 1.4 Å for C", "note": "The lattice lengths are the unstrained crystal's, and the bare levels the strained film's.", "bare_work_function_eV": 4.23}, "fit": "1 cell of Zr₅Al₃C(0001) on 13 of Be(0001), with [11-20] along [7-5-20], in 57.6 Å² and 123 atoms; the film is strained by −1.7% and −1.7% in the plane and +2.4% along its normal", "values": {"work_of_separation_J_per_m2": 3.34, "shortest_distance_across_A": 2.4, "contact_potential_eV": -1.21}, "standard_errors": {}, "definitions": {"work_of_separation_J_per_m2": "The energy to part the interface into two relaxed slabs, with the film still strained.", "shortest_distance_across_A": "The shortest distance between an atom of the substrate and one of the film.", "contact_potential_eV": "The film's work function less the substrate's, on the bare faces that join."}, "search": ["the learned potential PET-MAD, with D3's dispersion, relaxed 32 placings of 2 pairs of endings, and has a work of separation of 3.26 J/m² for this one", "Be ends, before relaxing and in one cell of its face, in Be, Be at 1.8 Å", "Zr₅Al₃C ends, before relaxing and in one cell of its face, in Zr₃Al₃, Zr₂C at 1.4 Å, Zr₃Al₃ at 2.8 Å"], "other_endings": ["in the same DFT with Zr₅Al₃C ending in Zr₂C, Zr₃Al₃ at 1.4 Å, Zr₂C at 2.8 Å, which ranks 0.10 J/m² behind: contact potential −2.41 eV and work of separation 3.06 J/m², with a bare work function of 3.03 eV for Zr₅Al₃C and C–Be nearest across (its joined cell's furthest atom, of Be, moved 0.90 Å; less sure, for a rearranged bare slab)"], "bonding": "shortest distance across 2.40 Å (Al–Be, the film's atom first); contacts within 1.17 times their covalent radii and 0.7 Å of both atoms' shortest: Al–Be 15.6 per nm² at 2.40–2.52 Å, Zr–Be 20.8 per nm² at 2.49–2.94 Å", "structure": {"cell_A": [[-2.261, 7.834, 0.0], [-5.654, -5.875, 0.0], [0.0, 0.0, 38.4]], "symbols": "Be Be Be Be Be Be Be Be Be Be Be Be Be Be Be Be Be Be Be Be Be Be Be Be Be Be Be Be Be Be Be Be Be Be Be Be Be Be Be Be Be Be Be Be Be Be Be Be Be Be Be Be Be Be Be Be Be Be Be Be Be Be Be Be Be Be Be Be Be Be Be Be Be Be Be Be Be Be Zr Zr C Zr Zr Zr Al Al Al Zr Zr C Zr Zr Zr Al Al Al Zr Zr C Zr Zr Zr Al Al Al Zr Zr C Zr Zr Zr Al Al Al Zr Zr C Zr Zr Zr Al Al Al", "substrate_atoms": 78, "positions_from_the_learned_potential_A": [[-4.52, -2.61, 7.34], [-3.39, -3.26, 9.17], [-4.52, -2.61, 10.95], [-3.39, -3.26, 12.71], [-4.52, -2.63, 14.46], [-3.39, -3.27, 16.33], [-5.65, -0.65, 7.34], [-4.52, -1.3, 9.17], [-5.65, -0.65, 10.95], [-4.51, -1.3, 12.71], [-5.66, -0.65, 14.5], [-4.52, -1.3, 16.07], [-6.79, 1.31, 7.34], [-5.65, 0.66, 9.17], [-6.78, 1.31, 10.95], [-5.65, 0.66, 12.75], [-6.78, 1.29, 14.5], [-5.67, 0.63, 16.49], [-3.39, -0.65, 7.34], [-2.26, -1.3, 9.17], [-3.39, -0.65, 10.95], [-2.26, -1.3, 12.72], [-3.36, -0.64, 14.47], [-2.28, -1.39, 16.34], [-4.52, 1.31, 7.34], [-3.39, 0.66, 9.17], [-4.52, 1.31, 10.95], [-3.39, 0.67, 12.76], [-4.53, 1.28, 14.59], [-3.38, 0.58, 16.53], [-5.65, 3.26, 7.34], [-4.52, 2.61, 9.17], [-5.65, 3.27, 10.95], [-4.52, 2.61, 12.72], [-5.64, 3.27, 14.46], [-4.58, 2.67, 16.34], [-2.26, 1.31, 7.34], [-1.13, 0.66, 9.17], [-2.26, 1.31, 10.95], [-1.14, 0.65, 12.76], [-2.26, 1.3, 14.64], [-1.07, 0.7, 16.53], [-3.39, 3.26, 7.34], [-2.26, 2.61, 9.17], [-3.39, 3.27, 10.95], [-2.25, 2.6, 12.76], [-3.4, 3.23, 14.47], [-2.33, 2.64, 16.53], [-4.52, 5.22, 7.34], [-3.39, 4.57, 9.17], [-4.52, 5.22, 10.95], [-3.39, 4.56, 12.71], [-4.53, 5.23, 14.46], [-3.39, 4.56, 16.07], [-5.65, -4.57, 7.34], [-6.78, 2.61, 9.17], [-5.65, -4.57, 10.95], [-6.79, 2.61, 12.71], [-5.67, -4.55, 14.48], [-6.79, 2.61, 16.07], [-1.13, 3.26, 7.34], [-5.65, -3.26, 9.17], [-1.13, 3.27, 10.95], [-5.66, -3.26, 12.72], [-1.14, 3.28, 14.59], [-5.57, -3.24, 16.34], [-2.26, 5.22, 7.34], [-6.78, -1.3, 9.17], [-2.26, 5.22, 10.95], [-6.78, -1.31, 12.75], [-2.25, 5.23, 14.5], [-6.79, -1.28, 16.48], [-1.13, -0.65, 7.34], [-2.26, 6.53, 9.17], [-1.13, -0.65, 10.95], [-2.27, 6.53, 12.75], [-1.11, -0.65, 14.59], [-2.23, 6.52, 16.48], [-6.79, -0.01, 31.06], [-2.26, 1.31, 31.06], [-3.38, -3.26, 30.42], [-3.77, 4.11, 29.58], [-3.93, -1.4, 29.59], [-4.73, -4.66, 29.59], [-6.61, -2.47, 29.63], [-4.73, 1.39, 29.64], [-1.09, -0.87, 29.64], [-2.26, 1.3, 28.3], [-6.78, 0.0, 28.3], [-3.39, -3.26, 28.32], [-5.19, -2.82, 26.86], [-5.14, 2.79, 26.85], [-2.1, -1.93, 26.86], [-2.45, 3.78, 26.85], [-4.31, -0.1, 26.85], [-5.68, -5.63, 26.85], [-6.78, 0.0, 25.44], [-2.26, 1.31, 25.45], [-3.39, -3.26, 25.45], [-3.88, 4.13, 24.01], [-3.9, -1.51, 24.01], [-4.66, -4.58, 24.01], [-6.58, -2.47, 24.01], [-4.74, 1.42, 24.01], [-1.12, -0.89, 24.01], [-2.26, 1.31, 22.55], [-6.78, -0.0, 22.55], [-3.39, -3.26, 22.57], [-5.18, -2.83, 21.17], [-5.12, 2.81, 21.17], [-2.12, -1.92, 21.17], [-2.41, 3.78, 21.07], [-4.33, -0.05, 21.06], [-5.7, -5.68, 21.08], [-6.79, 0.01, 19.46], [-2.25, 1.3, 19.52], [-3.39, -3.26, 19.72], [-3.78, 4.19, 18.49], [-3.99, -1.45, 18.48], [-4.65, -4.69, 18.49], [-6.55, -2.54, 18.46], [-4.69, 1.47, 18.47], [-1.19, -0.88, 18.45]], "relaxed_positions_A": [[-4.52, -2.61, 7.34], [-3.39, -3.26, 9.17], [-4.52, -2.61, 10.95], [-3.4, -3.26, 12.73], [-4.52, -2.62, 14.49], [-3.39, -3.27, 16.35], [-5.65, -0.65, 7.34], [-4.52, -1.3, 9.17], [-5.65, -0.65, 10.95], [-4.52, -1.3, 12.72], [-5.65, -0.64, 14.53], [-4.5, -1.32, 16.12], [-6.79, 1.31, 7.34], [-5.65, 0.66, 9.17], [-6.78, 1.31, 10.95], [-5.65, 0.66, 12.76], [-6.78, 1.3, 14.53], [-5.66, 0.62, 16.49], [-3.39, -0.65, 7.34], [-2.26, -1.3, 9.17], [-3.39, -0.65, 10.95], [-2.26, -1.3, 12.74], [-3.37, -0.64, 14.5], [-2.27, -1.4, 16.39], [-4.52, 1.31, 7.34], [-3.39, 0.66, 9.17], [-4.52, 1.31, 10.95], [-3.4, 0.67, 12.77], [-4.53, 1.3, 14.61], [-3.37, 0.57, 16.55], [-5.65, 3.26, 7.34], [-4.52, 2.61, 9.17], [-5.65, 3.27, 10.95], [-4.52, 2.61, 12.73], [-5.63, 3.28, 14.49], [-4.57, 2.66, 16.38], [-2.26, 1.31, 7.34], [-1.13, 0.66, 9.17], [-2.26, 1.31, 10.95], [-1.15, 0.65, 12.77], [-2.26, 1.32, 14.68], [-1.07, 0.69, 16.54], [-3.39, 3.26, 7.34], [-2.26, 2.61, 9.17], [-3.39, 3.27, 10.95], [-2.25, 2.6, 12.77], [-3.39, 3.25, 14.49], [-2.33, 2.63, 16.57], [-4.52, 5.22, 7.34], [-3.39, 4.57, 9.17], [-4.52, 5.22, 10.95], [-3.39, 4.56, 12.72], [-4.53, 5.24, 14.49], [-3.4, 4.54, 16.12], [-5.65, -4.57, 7.34], [-6.78, 2.61, 9.17], [-5.65, -4.57, 10.95], [-6.79, 2.61, 12.72], [-5.66, -4.55, 14.5], [-6.78, 2.63, 16.13], [-1.13, 3.26, 7.34], [-5.65, -3.26, 9.17], [-1.13, 3.27, 10.95], [-5.66, -3.26, 12.74], [-1.14, 3.29, 14.62], [-5.57, -3.23, 16.4], [-2.26, 5.22, 7.34], [-6.78, -1.3, 9.17], [-2.26, 5.22, 10.95], [-6.79, -1.31, 12.76], [-2.25, 5.24, 14.53], [-6.79, -1.28, 16.52], [-1.13, -0.65, 7.34], [-2.26, 6.53, 9.17], [-1.13, -0.65, 10.95], [-2.28, 6.53, 12.76], [-1.11, -0.64, 14.62], [-2.23, 6.53, 16.5], [-6.8, 0.0, 31.14], [-2.27, 1.32, 31.14], [-3.4, -3.25, 30.5], [-3.78, 4.11, 29.66], [-3.94, -1.39, 29.67], [-4.74, -4.65, 29.67], [-6.62, -2.46, 29.7], [-4.74, 1.4, 29.72], [-1.1, -0.86, 29.72], [-2.27, 1.31, 28.38], [-6.79, 0.01, 28.37], [-3.4, -3.25, 28.4], [-5.2, -2.81, 26.93], [-5.15, 2.8, 26.93], [-2.12, -1.92, 26.93], [-2.46, 3.79, 26.92], [-4.32, -0.09, 26.93], [-5.69, -5.63, 26.93], [-6.79, 0.01, 25.52], [-2.27, 1.32, 25.52], [-3.4, -3.25, 25.52], [-3.89, 4.14, 24.09], [-3.91, -1.5, 24.09], [-4.67, -4.57, 24.09], [-6.59, -2.47, 24.09], [-4.75, 1.43, 24.09], [-1.13, -0.88, 24.09], [-2.27, 1.34, 22.64], [-6.8, -0.01, 22.63], [-3.39, -3.25, 22.64], [-5.2, -2.82, 21.28], [-5.13, 2.79, 21.26], [-2.11, -1.91, 21.26], [-2.43, 3.79, 21.16], [-4.33, -0.09, 21.21], [-5.69, -5.64, 21.23], [-6.78, 0.04, 19.6], [-2.27, 1.29, 19.7], [-3.4, -3.25, 19.75], [-3.79, 4.2, 18.56], [-4.0, -1.45, 18.56], [-4.68, -4.67, 18.57], [-6.59, -2.55, 18.55], [-4.67, 1.49, 18.5], [-1.21, -0.86, 18.51]], "largest_force_eV_per_A": 0.022}, "run_times": ["structure search with the learned potential PET-MAD and D3 (123 atoms): 233 s on 16 vCPUs (AMD EPYC).", "r²SCAN+rVV10 relaxation of a slab in our DFT code, 5 runs (45 to 123 atoms): 47 to 182 s each on 16 vCPUs (Intel Xeon).", "r²SCAN+rVV10 single point of a slab in our DFT code, 5 runs (45 to 123 atoms): 58 to 273 s each on 16 vCPUs (Intel Xeon)."]}